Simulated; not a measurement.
{"defect": "a regular Si atom, as a place where a carrier may trap itself", "place": "2.4 Å into the amorphous Si₃N₄ from interface 1, Si₃N₄ under SiO₂", "stack": "SiO₂ on Si₃N₄", "series": ["regular sites of one stack as traps, in a stack of SiO₂ on Si₃N₄"], "model": "The clean cell has 264 atoms and is 11.3 × 11.3 Å in the plane. It repeats 14 Å of amorphous Si₃N₄ and 12 Å of amorphous SiO₂, with no vacuum. The two glasses are one small, fully bonded network, of about 2.8 g/cm³ in the nitride and 2.3 in the oxide. 7% of the nitride's atoms are H, which its band edges and permittivity leave out. The cell is one of 48 networks that were annealed by switching bonds under a model of springs, with 11 H atoms on chosen sorts of site. The learned potential PET-MAD relaxed the lowest, and r²SCAN chose among eight for a low energy, a clean gap and a usual density. The cell was aged until 47 anneals and pushes with PET-MAD proposed nothing that r²SCAN put 0.01 eV lower. r²SCAN then relaxed its atoms and its period. A real interface has many local structures, and this is only one.", "method": "Plane-wave PAW DFT in our DFT code, with waves that fade out about a cutoff of 510 eV and end at 561, the one k-point (¼, ¼, ¼) and 0.01 eV of Gaussian smearing. The meta-GGA r²SCAN and the screened hybrid HSE06 each relaxed all the atoms, at a fixed lattice. The learned potential PET-MAD, which knows no charge, relaxed 40 starts near this site and proposed 10 forms. Rough neutral single points, and then the relaxed states' orbitals, suggested which charges could be stable with the Fermi level between about -0.2 and 4.7 eV on HSE06's scale below. No charge past ±4 was tried, nor past ±2 in a cell that differs from the clean one only by an O atom or an added H. r²SCAN relaxed the likeliest forms, and some that were built by rule, with the charge +4, +3, +2, +1, 0, −1 or −2. In each charge that it held, it also relaxed any new form among the lowest two that another learned potential found from those forms and 32 or more distortions. That search had two rounds, whose starts and forms are counted together, repeats included. The second had more and other distortions, and handed up to twice as many forms to r²SCAN. HSE06 relaxed the lowest of them and further starts, with the charge 0, −1 or −2. Each charge's lowest state was then solved again, in every functional, with a free spin and a search for lower electronic states. A charge counts only if it stays at the defect. Its periodic images are removed by this study's own solution of Komsa and Pasquarello's model, with a Gaussian charge and a fitted dipole between layers of calculated permittivity, lined up at the far atoms. As a check, HSE06 relaxed each state again in a cell of twice the area, without that search. A layer's band edges are calculated apart, in the same functional on a k-mesh, and lined up by the potential at its inner atoms. They are the bulk material's, and lack a thin layer's confinement, though a monolayer's are those of the lone sheet. A crystal's have r²SCAN's shift from spin–orbit coupling, which nothing else has, and a glass's lie in the tails of its bands. No energy has vibrations or temperature.", "known_errors": "Against 10 measured levels of dangling bonds at Si and SiC under SiO₂, HSE06 was 0.58 eV off on average (28% of the gap). That failed our check, as it did no better between like cases than predicting no change. On Si its +1/0 levels were on average 0.31 eV too low (28%), and its 0/−1 levels 0.13 eV too high (12%). On SiC those of a C adatom over a second-layer C, which may not be the measured centre, were 2.01 eV too high (62%). Against 46 measured levels of main-group defects in bulk crystals, placed in the middle of such stacks' channels, HSE06 gave a value for 43, and was 0.13 eV off on average (7% of the gap). That missed our marks, but beat predicting no change between like cases. Against 24 measured levels of transition metals placed likewise, HSE06 was 0.18 eV off on average (13% of the gap). That passed our check. Against 9 measured levels in insulators, which are less surely assigned, HSE06 gave a value for 7, and was 0.54 eV off on average (8% of the insulator's calculated gap), mostly too low. That missed our marks, but beat predicting no change between like cases. Against 36 measured valence offsets at insulators, HSE06 was 0.73 eV off on average (36% of their size), mostly too low. That missed our marks, but beat predicting no change between like cases. HSE06's isotropic hyperfine couplings were a median of 22% from 9 measured ones. That missed our marks, but beat predicting no change between like cases. This stack's HSE06 barrier for holes from amorphous Si₃N₄ into amorphous SiO₂, as a mean over its interfaces, is 0.28 eV (11%) under one laboratory's measurement. At the nitride's K centre (a dangling bond on Si with three N behind it), HSE06 had the neutral's spin on that Si, as measured, at 6 of 6 sites, and the measured negative U at 2 of 6 sites (with no value at 1). The mean of its two levels was 1.22 eV too low (27% of the gap). This is no independent check. A 4×4 k-mesh moved r²SCAN's formation energies of seven defects by up to 0.03 eV (about 1%) in a stack on Si that is 12 Å wide, and a Si vacancy's by 0.18 eV (about 5%) in one of 11 Å. The search for forms had one round unless the method says two, and it can miss a lower one, above all in a glass. After one round, a harder search put some charge over 0.1 eV lower in r²SCAN in 18 of 70 random defects, by 0.55 eV on average (19% of those formation energies) and up to 1.3. After two, a third round did so in 8 of 50 others, by 0.47 eV on average (23% of those formation energies) and up to 1.0. A state with fewer than two unpaired electrons had our DFT code's light search for lower electronic states, and its standard one lowered none of 180 such states. In 139 defects, VASP's r²SCAN levels on the same structures differed by 0.02 eV on average (0.8% of the first layer's HSE06 gap).", "notes": ["The clean stack has this site as it stands, so the formation energies are only those of charging or reshaping it.", "A level within about 1 eV of an edge of amorphous Si₃N₄ may be that of a carrier which the glass traps by itself, beside the defect."], "conventions": "Edges, levels and orbitals count from each functional's own valence edge of amorphous Si₃N₄, where that layer comes nearest to the defect. A formation energy has the Fermi level there. Atoms keep their numbers in the clean stack. The near atoms' places count from the defect's centre, with z across the layers. Each is at its periodic image nearest that, so a bond may cross the cell's edge. An IAO charge is an atom's charge in our DFT code's intrinsic atomic orbitals. A distortion includes any shift of whole layers against each other, which so small a cell can exaggerate.", "the_site_in_the_clean_stack_in_HSE06": {"atoms": [{"atom": "Si188", "bonds_angstrom": ["N 1.694", "N 1.761", "N 1.840", "N 1.896"], "bond_angles_degrees": [95.3, 95.9, 97.6, 98.5, 135.4, 143.4], "iao_charge": 1.48}]}, "band_edges_eV": {"HSE06": {"amorphous Si₃N₄": {"valence": 0.0, "conduction": 4.44}, "amorphous SiO₂": {"valence": -2.42, "conduction": 5.06}}, "HISS": {"amorphous Si₃N₄": {"valence": 0.0, "conduction": 5.27}, "amorphous SiO₂": {"valence": -2.64, "conduction": 5.9}}, "TASK": {"amorphous Si₃N₄": {"valence": 0.0, "conduction": 4.51}, "amorphous SiO₂": {"valence": -2.35, "conduction": 6.15}}, "r²SCAN": {"amorphous Si₃N₄": {"valence": 0.0, "conduction": 3.55}, "amorphous SiO₂": {"valence": -2.19, "conduction": 4.18}}}, "lowest held charges as the Fermi level rises through the gap of amorphous Si₃N₄": {"HSE06": ["0", "−1", "−2"], "HISS": ["0", "−1", "−2"], "TASK": ["0", "−1", "−2"], "r²SCAN": ["0", "−1"]}, "charge_transition_levels": [{"charges": "0/−1", "eV": {"HSE06": 3.37, "HISS": 3.93, "TASK": 2.92, "r²SCAN": 2.61}, "against amorphous Si₃N₄": {"in the gap": ["HSE06", "HISS", "TASK", "r²SCAN"]}, "in_HSE06": {"both_charges_can_be_the_lowest": true, "mass_weighted_distortion_angstrom_root_u": 3.5, "from the edges of amorphous Si₃N₄, eV": {"over_valence": 3.37, "under_conduction": 1.08}, "from the edges of amorphous SiO₂, eV": {"over_valence": 5.79, "under_conduction": 1.69}, "at the fixed atoms of charge −1": {"vertical_level_eV": 1.82, "relaxation_energy_eV": 1.55}, "eV in a cell of twice the area": 3.36}}, {"charges": "−1/−2", "eV": {"HSE06": 4.19, "HISS": 4.89, "TASK": 3.89, "r²SCAN": 3.58}, "against amorphous Si₃N₄": {"in the gap": ["HSE06", "HISS", "TASK"], "over the conduction edge": ["r²SCAN"]}, "in_HSE06": {"both_charges_can_be_the_lowest": true, "mass_weighted_distortion_angstrom_root_u": 3.5, "note": "The two charges differ in their bonds, so the distortion and any relaxation energy include that rebonding, which may have a barrier.", "from the edges of amorphous Si₃N₄, eV": {"over_valence": 4.19, "under_conduction": 0.25}, "from the edges of amorphous SiO₂, eV": {"over_valence": 6.61, "under_conduction": 0.86}, "at the fixed atoms of charge −2": {"vertical_level_eV": 2.77, "relaxation_energy_eV": 1.42}, "eV in a cell of twice the area": 4.18}}], "U = E(q+1) + E(q−1) − 2E(q), in eV, by q": {"−1": {"HSE06": 0.82, "HISS": 0.96, "TASK": 0.97, "r²SCAN": 0.97}}, "charge_states": [{"charge": "0", "formation_energy_eV": {"HSE06": 0.0, "HISS": 0.0, "r²SCAN": 0.0}, "in_HSE06": {"net_spin_moment_mu_B": 0, "atoms": [{"atom": "Si188", "bonds_angstrom": {"N62": 1.694, "N61": 1.761, "N73": 1.839, "N23": 1.895}, "bond_angles_degrees": [95.3, 95.9, 97.6, 98.5, 135.5, 143.4], "iao_charge": 1.48, "iao_charge_in_the_clean_stack": 1.48}], "largest_move_of_a_host_atom_angstrom": {"within 5 Å": 0.0, "beyond": 0.0}, "localised_orbitals": [{"eV": 4.47, "spin": "both", "filling": 0.0, "share_on_the_near_atoms": 0.73, "largest_shares": {"Si188": 0.31, "N23": 0.09, "N73": 0.09, "Si113": 0.06}}], "included_correction_for_periodic_images_eV": 0.0, "near_atoms_angstrom": {"Si188": [0.0, 0.0, 0.0], "N62": [-0.86, 0.41, -1.4], "N61": [0.3, -1.48, 0.9], "N73": [-1.16, 0.73, 1.22], "N23": [1.75, 0.14, -0.7], "Si173": [1.94, -1.19, -1.94], "Si128": [0.52, -2.95, 0.09], "Si122": [-0.53, 1.02, 2.76], "Si102": [1.06, -1.41, 2.42], "Si139": [-0.12, 0.64, -2.96], "Si113": [-2.87, 0.31, 1.12], "Si103": [-2.54, 0.6, -1.79], "N44": [1.04, -2.61, -1.51], "O262": [0.29, -0.28, 3.25], "Si127": [2.91, 1.44, -0.95], "N39": [0.98, -0.65, -3.23], "O255": [2.62, -1.04, 2.14]}}, "change of HSE06's formation energy in a cell of twice the area, eV": 0.0}, {"charge": "−1", "formation_energy_eV": {"HSE06": 3.37, "HISS": 3.93, "r²SCAN": 2.61}, "in_HSE06": {"net_spin_moment_mu_B": 1, "atoms": [{"atom": "Si188", "bonds_angstrom": {"N62": 1.754, "N61": 1.822, "N73": 1.931, "N23": 2.078}, "bond_angles_degrees": [90.9, 94.7, 95.1, 95.4, 121.6, 163.2], "iao_charge": 1.06, "iao_charge_in_the_clean_stack": 1.48}], "largest_move_of_a_host_atom_angstrom": {"within 5 Å": 0.27, "beyond": 0.15}, "hirshfeld_spins": {"Si188": 0.51, "N23": 0.09, "N73": 0.09}, "hyperfine_couplings_MHz": [{"atom": "Si188", "isotope": "Si-29", "isotropic": -1051.6, "principal_values": [-1153.4, -1003.3, -997.9]}, {"atom": "N73", "isotope": "N-14", "isotropic": 63.5, "principal_values": [60.1, 60.5, 69.8]}, {"atom": "N23", "isotope": "N-14", "isotropic": 53.9, "principal_values": [50.4, 50.5, 60.7]}, {"atom": "N61", "isotope": "N-14", "isotropic": 12.0, "principal_values": [10.6, 10.6, 14.8]}], "localised_orbitals": [{"eV": 2.48, "spin": "up", "filling": 1.0, "share_on_the_near_atoms": 0.91, "largest_shares": {"Si188": 0.48, "N23": 0.11, "N73": 0.1}}, {"eV": 5.13, "spin": "down", "filling": 0.0, "share_on_the_near_atoms": 0.73, "largest_shares": {"Si188": 0.36, "N23": 0.07, "N73": 0.07}}], "included_correction_for_periodic_images_eV": 0.13, "near_atoms_angstrom": {"Si188": [0.08, 0.22, 0.14], "N62": [-0.83, 0.45, -1.34], "N61": [0.28, -1.42, 0.9], "N73": [-1.36, 0.76, 1.31], "N23": [1.94, 0.05, -0.79], "Si128": [0.52, -2.88, 0.09], "Si102": [0.99, -1.36, 2.43], "Si139": [-0.09, 0.61, -2.9], "Si122": [-0.63, 1.06, 2.77], "Si173": [2.01, -1.21, -1.96], "Si103": [-2.5, 0.6, -1.73], "Si113": [-2.98, 0.33, 1.16], "N44": [1.08, -2.63, -1.51], "O262": [0.22, -0.25, 3.27], "Si127": [2.97, 1.4, -0.99], "N39": [1.01, -0.67, -3.23], "O255": [2.57, -1.03, 2.2]}}, "change of HSE06's formation energy in a cell of twice the area, eV": -0.01, "higher_forms_without_the_electronic_search": {"r²SCAN": [{"eV_higher": 0.8, "net_spin_moment_mu_B": 1, "broken_bonds_angstrom": {"N23–Si173": 2.64}}]}}, {"charge": "−2", "formation_energy_eV": {"HSE06": 7.56, "HISS": 8.82, "r²SCAN": 6.2}, "in_HSE06": {"net_spin_moment_mu_B": 0, "atoms": [{"atom": "Si188", "bonds_angstrom": {"N62": 1.819, "N73": 1.888, "N61": 1.969}, "bond_angles_degrees": [95.4, 96.8, 109.7], "iao_charge": 0.64, "iao_charge_in_the_clean_stack": 1.48}, {"atom": "N23", "bonds_angstrom": {"Si127": 1.657, "Si173": 1.66}, "bond_angles_degrees": [124.0], "iao_charge": -1.15, "iao_charge_in_the_clean_stack": -1.07}], "broken_bonds_angstrom": {"N23–Si188": 2.58}, "largest_move_of_a_host_atom_angstrom": {"within 5 Å": 0.56, "beyond": 0.32}, "localised_orbitals": [{"eV": 3.33, "spin": "both", "filling": 1.0, "share_on_the_near_atoms": 0.91, "largest_shares": {"Si188": 0.49, "N23": 0.09, "N73": 0.08}}], "included_correction_for_periodic_images_eV": 0.53, "near_atoms_angstrom": {"Si188": [-0.01, 0.45, 0.31], "N62": [-0.86, 0.49, -1.29], "N61": [0.18, -1.42, 0.91], "N73": [-1.52, 0.83, 1.38], "N23": [2.27, -0.09, -0.78], "Si128": [0.49, -2.83, 0.1], "Si139": [-0.09, 0.6, -2.83], "Si102": [0.92, -1.34, 2.41], "Si122": [-0.66, 1.1, 2.77], "Si103": [-2.52, 0.61, -1.7], "Si173": [2.09, -1.25, -1.96], "N44": [1.11, -2.66, -1.51], "O262": [0.17, -0.21, 3.29], "Si113": [-3.1, 0.37, 1.19], "N39": [1.03, -0.67, -3.17], "Si127": [3.06, 1.34, -0.99], "O255": [2.52, -1.06, 2.22]}}, "change of HSE06's formation energy in a cell of twice the area, eV": -0.01, "higher_forms_without_the_electronic_search": {"r²SCAN": [{"eV_higher": 0.5, "net_spin_moment_mu_B": 0, "new_bonds_angstrom": {"Si113–Si122": 2.56}, "broken_bonds_angstrom": {"N73–Si113": 3.23}}]}}], "charges_tried_and_not_held": {"r²SCAN": {"+4": "a hole lay in the stack's own filled states, wholly or in part", "+3": "a hole lay in the stack's own filled states, wholly or in part", "+2": "a hole lay in the stack's own filled states, wholly or in part", "+1": "a hole lay in the stack's own filled states, wholly or in part"}}, "agreement_of_the_functionals": {"formation_energies_of_one_sign": "2 of 2"}, "run_times": ["r²SCAN relaxation in our DFT code (264 atoms): 37 s on 16 vCPUs (AMD EPYC).", "search of the defect's forms with the learned potential PET-MAD, 2 runs (264 atoms): 226 to 374 s each on 16 vCPUs (AMD EPYC).", "r²SCAN single point with a search for lower states in our DFT code (264 atoms): 89 s on 16 vCPUs (AMD EPYC).", "r²SCAN rough single points on the proposed forms in our DFT code, 2 runs (264 atoms): 24 to 97 s each on 16 vCPUs (AMD EPYC 9755).", "r²SCAN relaxation in our DFT code, 13 runs (264 atoms): 10 to 26 s each on one H100.", "relaxations with a learned potential, and not DFT, 6 runs (264 atoms): 8 to 15 s each on one shared H100.", "r²SCAN single point with a search for lower states in our DFT code, 3 runs (264 atoms): 12 to 17 s each on one H100.", "HSE06 relaxation in our DFT code (264 atoms): 22 s on one H200.", "HSE06 single point with a search for lower states in our DFT code (264 atoms): 29 s on one H200.", "HSE06 relaxation in our DFT code, 6 runs (264 to 528 atoms): 13 to 61 s each on one H100.", "HSE06 single point with a search for lower states in our DFT code, 6 runs (264 atoms): 30 to 58 s each on one H100.", "HISS single point with a search for lower states in our DFT code, 3 runs (264 atoms): 43 to 64 s each on one H100.", "HISS single point with a search for lower states in our DFT code (264 atoms): 62 s on one H200.", "TASK single point with a search for lower states in our DFT code, 3 runs (264 atoms): 13 to 16 s each on one H100.", "TASK single point with a search for lower states in our DFT code (264 atoms): 92 s on 16 vCPUs (AMD EPYC).", "HSE06 relaxation in our DFT code (528 atoms): 490 s on 60 vCPUs (Intel Xeon)."]}